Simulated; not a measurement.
{"formula": "GeTe", "space_group": "Fm-3m", "property": "electronic permittivity and Born charges", "method": {"name": "HSE06 perturbation theory, with the ions held, on the structure from r²SCAN+rVV10", "program": "dft", "known_error": "In our tests of HSE06 on 19 crystals without moments, the electronic permittivity was typically 2% from the measured one, and at worst 35% too low."}, "notes": ["The indices and the reflectance, at normal incidence, hold well below the gap and above the vibrations, and the polarisability is by Clausius and Mossotti's relation.", "The remaining notes are on the crystal's structure and ground state.", "A real form can lie above another if it is made at high pressure or temperature. DFT can also misrank two forms, as r²SCAN puts rutile above anatase, and hcp Co above bcc.", "With spin–orbit coupling a gap in r²SCAN+rVV10 is usually too narrow, so it needn't be nearer the real one than the gap without."], "caution": "Some of these results are doubtful; see the notes after them.", "values": {"electronic_permittivity": 66.7, "refractive_index": 8.17, "principal_refractive_indices": [8.168, 8.168, 8.168], "birefringence": 0.0, "reflectance_below_the_gap": 0.611, "electronic_polarisability_Å3_per_formula_unit": 12.0, "electronic_permittivity_tensor": [[66.7, 0, 0], [0, 66.7, 0], [0, 0, 66.7]], "born_charges_e": [{"site": "Ge", "mean": 9.97}, {"site": "Te", "mean": -9.97}]}, "measured": ["Measured on GeTe (R3m): electronic permittivity 35 (2e+20 carriers per cm³).", "Measured on GeTe (R3m): electronic permittivity 36 (295 K).", "Measured on GeTe (distorted rock-salt, R3m): refractive index 6 (electronic part, low-frequency (long-wavelength) limit).", "Measured on GeTe (R3m): refractive index 6.", "Measured on GeTe (R3m): refractive index 6 (polycrystal, 298 K, zero-frequency limit, electronic part only)."], "structure": {"cell": {"a": 5.945}, "sites": [["Ge", "4a", 0, 0, 0], ["Te", "4b", 0.5, 0.5, 0.5]], "relaxed_in": "r²SCAN+rVV10", "starting_structure": "a calculated one from the Materials Project"}, "ground_state": {"method": "r²SCAN+rVV10", "program": "dft", "energy_above_hull_meV_per_atom": 49, "magnetic_order": "none"}, "notes_on_the_results": {"notes": ["Where the gap without exact exchange is narrow or closed, as it is here, HSE06's electronic permittivity can be far off.", "Spin–orbit coupling closes the gap in r²SCAN+rVV10, so these values, which leave it out, may be far off.", "The structure's stability wasn't tested in HSE06. In r²SCAN+rVV10 a vibration at Γ is imaginary, at 117i cm⁻¹.", "The remaining notes are on the crystal's structure and ground state.", "The crystal lies 49 meV per atom above another structure of this formula, one from Alexandria in space group R-3m, whose strongest bonds, judged by their lengths, form layers.", "In r²SCAN+rVV10, a gap as narrow as this crystal's is often half the real one, or less."]}, "run_times": {"this_property": ["HSE06 single point (2 atoms, 5×5×5 k-mesh): 3 s on 16 vCPUs (AMD EPYC).", "HSE06 DFPT permittivity and Born charges with their ground state (2 atoms, 5×5×5 k-mesh, 16×16×16 k-mesh for the field's response in a reduced basis, 3×3×3 k-mesh for the exact exchange in that response): 85 s on 16 vCPUs (AMD EPYC).", "Together these used 23 vCPU-minutes."]}}